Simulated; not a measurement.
{"property": "XPS core-level shifts at a defect", "host": "zinc-blende CdTe", "formula": "CdTe", "space_group": "F-43m", "defect": "Ag on a site of Cd next to Cl on a site of Te", "symbol": "Ag_Cd–Cl_Te(0)", "charge": 0, "series": ["Core-level shifts of Ag in zinc-blende CdTe", "Core-level shifts of Cl in zinc-blende CdTe", "Core-level shifts of the host's atoms around a guest on a site of Cd next to Cl on a site of Te in zinc-blende CdTe"], "method": "Every value is calculated by DFT, and not measured, in the plane-wave PAW program VASP 6.6.1. The cell has 216 sites, on a lattice from r²SCAN in our DFT code, with one mean-value k-point, a cutoff of 320 eV and the PAW files Ag, Cd, Cl_GW and Te_GW. The start is the lowest state of this charge in an earlier search of many sites, shapes and spins, in r²SCAN and HSE06. Its relaxation is in the meta-GGA r²SCAN, as a closed shell. That state's bonds, charges and core levels are used to choose at most three atoms, within 5.5 Å of the defect. On that structure, r²SCAN, the screened hybrid HSE06 and the GGA PBEsol give each one's binding energy as the difference of two total energies (ΔSCF), without and with a whole core hole. Its electron leaves the cell, the valence electrons relax, and the atoms and the other core electrons are held. The hole has no spin, and there is no spin–orbit coupling. Such an energy holds a constant of the PAW file, so only its shift is given, from a reference in the same supercell. Our own code aligns each cell with the perfect one by its far atoms' core levels, and takes out the potential of a charged defect's images, as Kumagai and Oba's point charges (Phys. Rev. B 89, 195205) in the crystal's calculated static permittivity. Bader charges are from critic2, with the smooth valence density summed in the whole density's basins, so they can differ from all-electron ones. The warm-ups start from neutral atoms' density, which in a charged cell draws a harmless warning from VASP's mixer (BRMIX).", "definitions": "A positive shift is to a higher binding energy. It's that between two peaks of one sample, with one Fermi level, in the limit of few defects. A defect that moves the Fermi level also moves all the peaks together, which isn't counted. A charged defect's own potential is counted, with no screening by free carriers or by a nearby defect of the other sign. The initial-state part is from the Kohn–Sham core level in the ground state, and the screening part is the rest, which is negative where the electrons screen the hole better than at the reference. The final state is the one that an SCF with a closed shell reached, and there are no satellites, widths or intensities. Few atoms lie beside a dilute defect, so a shift doesn't show that its peak could be seen. A small v is a vacancy.", "lab_check": "This method missed its lab check, whose mark was a mean miss of 25%. On 36 shifts of a host's atom with one or two known bonds changed, r²SCAN's mean miss was 0.63 eV, or 56% of the measured shifts' mean size (59% in HSE06 and 52% in PBEsol). Of the 34 that were measured at 0.3 eV or more, it gave 33 the right sign and 1 almost no shift, but it gave the smaller shift of Si–H in silicon the wrong sign. All are lines of O, C, Si, Ge or As, so no metal's line was checked, and none was measured at a lone defect in a bulk crystal. They are of the same bond at a surface, at an interface or in a film, where its strain, screening and charge differ. Our shift was too large in 13 of the 14 where our defect was charged (mostly O–H), and too small in 15 of the 22 where it was neutral. On 6 shifts between two forms of a guest, mostly in heavily doped or implanted samples, r²SCAN's mean miss was 2.55 eV (89%), with every sign right. Most of that miss is from two shifts in SiO₂ between forms of opposite charge, which it made about 2.5 times too large.", "known_error": "In our tests in r²SCAN, a cell about twice as large moved 35 shifts at 16 charged defects by a mean 0.02 eV (1.5% of their mean size) and at most 0.08, and 12 shifts at 6 neutral ones by a mean 0.04 eV (6%) and at most 0.15, at a deep defect in silicon. A cutoff of 600 eV with harder PAW files for the light elements moved 20 shifts by a mean 0.01 eV (0.7%). Like atoms' core levels in the perfect cells differ by up to 0.04 eV, and mostly by under 0.01, so a shift of under 0.1 eV means little. Searching 61 defects again, with three times the random moves, found a lower state at 7 of their 183 stable charges (4%).", "lines": [{"line": "Ag 3d", "atom": "Ag1", "which": "the defect's own Ag", "neighbours_in_r²SCAN": "3 Te at 2.71 Å", "Bader_charge_in_r²SCAN_e": 0.14, "against": "the line of Ag_Cd(-1) in the same crystal", "shift_eV": {"r²SCAN": 0.55, "HSE06": 0.57, "PBEsol": 0.47}, "agreement_between_methods": "The three methods agree on the sign. They span 0.10 eV, or 19% of their mean size.", "parts_in_r²SCAN_eV": {"initial_state": 0.39, "screening": 0.16}, "alignment_and_images_included_in_r²SCAN_eV": 0.16, "reference_sites_in_r²SCAN": [{"neighbours": "4 Te at 2.79 Å", "Bader_charge_e": 0.14}]}, {"line": "Cl 2p", "atom": "Cl2", "which": "the defect's own Cl", "neighbours_in_r²SCAN": "3 Cd at 2.75 to 2.76 Å", "Bader_charge_in_r²SCAN_e": -0.68, "against": "the line of Cl_Te(+1) in the same crystal", "shift_eV": {"r²SCAN": -0.28, "HSE06": -0.28, "PBEsol": -0.25}, "agreement_between_methods": "The three methods agree on the sign. They span 0.03 eV, or 11% of their mean size.", "parts_in_r²SCAN_eV": {"initial_state": -0.37, "screening": 0.09}, "alignment_and_images_included_in_r²SCAN_eV": -0.18, "reference_sites_in_r²SCAN": [{"neighbours": "4 Cd at 2.91 to 2.95 Å", "Bader_charge_e": -0.7}]}, {"line": "Te 3d", "atom": "Te5", "which": "the Te whose bonds the defect changes most, or one of several such, which is on or near a site of its own, 2.7 Å from the nearest part of the defect", "neighbours_in_r²SCAN": "1 Ag at 2.71 Å and 3 Cd at 2.80 to 2.82 Å", "Bader_charge_in_r²SCAN_e": -0.53, "against": "the line of Te in the perfect crystal", "shift_eV": {"r²SCAN": -0.19, "HSE06": -0.21, "PBEsol": -0.16}, "agreement_between_methods": "The three methods agree on the sign. They span 0.05 eV, or 27% of their mean size.", "parts_in_r²SCAN_eV": {"initial_state": -0.21, "screening": 0.02}, "alignment_and_images_included_in_r²SCAN_eV": -0.02, "reference_sites_in_r²SCAN": [{"neighbours": "4 Cd at 2.84 Å", "Bader_charge_e": -0.6}]}], "structure_in_r²SCAN": {"shape": "One Ag lies 0.53 Å from a 4-fold site of Cd, with 3 Te at 2.71 Å. One Cl lies 0.43 Å from a 4-fold site of Te, with 3 Cd at 2.75 to 2.76 Å. Those two atoms are 3.79 Å apart.", "largest_force_eV_per_Å": 0.03, "triplet_above_the_closed_shell_at_this_structure_and_k_point_eV": 1.63, "nearest_and_most_shifted_atoms": {"columns": "atom, x, y and z (Å from the defect's middle), Bader charge (e), and initial-state shift (eV; Ag 3d, Cd 3d, Cl 2p and Te 3d) from its own site in the perfect crystal, or for one of the defect's own atoms from its reference", "rows": ["Ag1 1.095 1.095 -1.095 +0.14 +0.39", "Cl2 -1.095 -1.095 1.095 -0.68 -0.37", "Te3 2.423 -0.862 -2.423 -0.53 -0.21", "Te4 2.421 2.423 0.863 -0.53 -0.21", "Te5 -0.863 2.423 -2.423 -0.53 -0.21", "Cd6 0.768 -2.526 2.527 +0.70 +0.18", "Cd7 -2.530 0.773 2.530 +0.70 +0.18", "Cd8 -2.532 -2.529 -0.774 +0.70 +0.18", "Cd9 4.052 4.055 -0.752 +0.59 -0.11", "Cd10 4.053 0.754 -4.055 +0.59 -0.11", "Cd11 0.751 4.055 -4.055 +0.60 -0.11", "Te12 -0.883 -4.138 4.138 -0.59 +0.08", "Te13 -4.138 -0.883 4.138 -0.59 +0.08", "Te14 -4.138 -4.137 0.883 -0.59 +0.08", "Te15 2.398 -4.080 0.827 -0.59 +0.07", "Te16 2.398 -0.827 4.082 -0.59 +0.07"]}, "references": {"Ag_Cd(-1)": "One Ag lies on a 4-fold site of Cd, with 4 Te at 2.79 Å.", "Cl_Te(+1)": "One Cl lies on a 4-fold site of Te, with 4 Cd at 2.91 to 2.95 Å."}, "primitive_cell_Å": ["3.2787 -3.2787 0.0000", "-3.2787 0.0000 -3.2787", "3.2787 3.2787 0.0000"], "supercell_matrix": [[-3, -6, -3], [-3, 0, 3], [-3, 0, -3]], "nearest_image_Å": 19.7}, "run_times": ["r²SCAN relaxation in VASP, with core levels and a triplet's single point, 3 runs (216 atoms): 2,216 to 3,549 s each on 16 vCPUs (AMD EPYC).", "r²SCAN relaxation of the perfect cell in VASP, with core levels (216 atoms): 1,719 s on 16 vCPUs (AMD EPYC).", "r²SCAN single point in VASP, and its Bader charges in critic2, 4 runs (216 atoms): 1,165 to 2,111 s each on 16 vCPUs (AMD EPYC, Intel Xeon).", "r²SCAN single points without a core hole and with each, in VASP, from a semilocal warm-up, 4 runs (216 atoms): 2,478 to 7,936 s each on 16 vCPUs (AMD EPYC, Intel Xeon).", "HSE06 single point without a core hole, in VASP, from a semilocal warm-up, 4 runs (216 atoms): 4,366 to 8,183 s each on 16 vCPUs (AMD EPYC, Intel Xeon).", "HSE06 single point with a core hole, in VASP, from a semilocal warm-up, 6 runs (216 atoms): 4,794 to 8,165 s each on 16 vCPUs (AMD EPYC, Intel Xeon).", "PBEsol single points without a core hole and with each, in VASP, from a semilocal warm-up, 4 runs (216 atoms): 1,338 to 3,908 s each on 16 vCPUs (AMD EPYC, Intel Xeon).", "PBEsol single point without a core hole, in VASP, from a semilocal warm-up (216 atoms): 646 s on 16 vCPUs (Intel Xeon)."]}